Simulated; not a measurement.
{"series": "On ScF₃(100) at its fivefold site, a reagent hands one acac to one Sc atom, and leaves with one of the surface's halogen atoms", "what_changes": "the reagent", "about": "These values are gathered from the members' own records, and the series may have further members that aren't given here. A pair of members is compared in the methods that have both. The methods disagree on it if two put it in opposite orders, each by more than any stated margin, and it's otherwise too close to tell if one is within that margin. Signs are counted likewise. A percentage is null where the mean size is within the margin. Agreement between methods doesn't show that they're right.", "quantities": [{"quantity": "the reaction energy, in eV", "methods_and_checks": ["A model of a step in thermal atomic layer etching. Materials and reagents are varied systematically, so this pair needn't be a known or workable etch. A star marks what is bound to the surface. Each gas is the one written molecule, though some would condense or form dimers, as those of Al and Ga do strongly. Plane-wave PAW DFT on slabs in the DFT code, with no zero-point terms. A learned potential proposed the structures, r²SCAN+rVV10 converged them, and any other method is a single point on those. This sort missed our check against the temperatures at which chlorosilanes begin to exchange Cl for F on fluoride powders, which tests only an order. Over 14 cases, the path's highest point over the free reagent in r²SCAN+rVV10 put 16 of 22 like pairs (73%) in the measured order, where the mark was 75% and chance gives 50%. No other reagent or sort of surface was tested. Si(CH₃)₄, which doesn't react, lay above SiCl₄ on 5 of the 5 fluorides that have both values, where the mark was 5 of 6. No single step's measured barrier was found. RPBE has no dispersion term, so can put a state that dispersion binds, as it does a large adsorbed molecule, far too high. The methods' agreement is therefore also counted without it. A search with twice the effort and another seed led DFT to a highest saddle or a product over 0.1 eV lower in 8 of 28 repeated cases (by up to 1.19 eV), and to another sort of outcome in 3. On bare oxides alone, it found a lower one in 4 of 7. "], "members": [{"member": "Hacac", "note": "F* + Hacac → acac* + HF. acac is acetylacetonate. Its own record lists a doubt.", "r²SCAN+rVV10": -0.86, "HSE06-D3(BJ)": -0.92, "rev-vdW-DF2": -0.71, "RPBE": -0.13, "ωB97M-V": -0.97}, {"member": "Sn(acac)₂", "note": "F* + Sn(acac)₂ → acac* + SnF(acac). acac is acetylacetonate. The surface after is in the lowest form that was found with the ligand on that atom, and not the path's own. Its own record lists a doubt.", "r²SCAN+rVV10": -1.11, "rev-vdW-DF2": -0.99, "RPBE": -0.72, "HSE06-D3(BJ)": -1.16, "ωB97M-V": -1.14}], "agreement": {"margin": 0.03, "all methods but RPBE": {"on_each_member's_sign": {"agree": 2, "disagree": 0}, "on_each_pair's_order": {"agree": 1, "disagree": 0}}, "all methods": {"on_each_member's_sign": {"agree": 2, "disagree": 0}, "on_each_pair's_order": {"agree": 1, "disagree": 0}}, "HSE06-D3(BJ) against r²SCAN+rVV10": {"on_each_member's_sign": {"agree": 2, "disagree": 0}, "on_each_pair's_order": {"agree": 1, "disagree": 0}, "mean_difference": -0.055, "mean_absolute_difference_as_percent_of_the_mean_size": 5.6, "mean_absolute_difference_in_changes_between_members_as_percent_of_their_mean_size": 4.0}, "rev-vdW-DF2 against r²SCAN+rVV10": {"on_each_member's_sign": {"agree": 2, "disagree": 0}, "on_each_pair's_order": {"agree": 1, "disagree": 0}, "mean_difference": 0.135, "mean_absolute_difference_as_percent_of_the_mean_size": 13.7, "mean_absolute_difference_in_changes_between_members_as_percent_of_their_mean_size": 12.0}, "ωB97M-V against r²SCAN+rVV10": {"on_each_member's_sign": {"agree": 2, "disagree": 0}, "on_each_pair's_order": {"agree": 1, "disagree": 0}, "mean_difference": -0.07, "mean_absolute_difference_as_percent_of_the_mean_size": 7.1, "mean_absolute_difference_in_changes_between_members_as_percent_of_their_mean_size": 32.0}, "RPBE against r²SCAN+rVV10": {"on_each_member's_sign": {"agree": 2, "disagree": 0}, "on_each_pair's_order": {"agree": 1, "disagree": 0}, "mean_difference": 0.56, "mean_absolute_difference_as_percent_of_the_mean_size": 56.9, "mean_absolute_difference_in_changes_between_members_as_percent_of_their_mean_size": 136.0}}}]}